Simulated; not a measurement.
{"formula": "Ti2Ni2InSb", "space_group": "I-42d", "property": "lattice thermal conductivity", "of": {"temperature_K": 600}, "method": {"name": "the phonons' Boltzmann equation with three-phonon, four-phonon and isotope scattering, and wave-like tunnelling between branches, on forces from r²SCAN", "program": "The DFT code, phono3py 4.13 and FourPhonon 1.3, with our own scripts for the force constants", "known_error": "In our test of r²SCAN near 300 K on 44 crystals that are bonded in three dimensions, it lay typically 13% above single crystals' measured values and 50% above polycrystals', and one in ten was off by a factor of 2."}, "notes": ["The crystal is taken as perfectly ordered, and any mixing of its elements on one kind of site, as in a solid solution, would usually lower the conductivity, and greatly if their masses differ widely.", "The conductivity is a mean over directions, for the perfect lattice as it is at 0 K, whether or not that survives to this temperature.", "The force constants were fitted to the forces in 118 randomly displaced supercells, with Born charges found by perturbation theory with r²SCAN.", "The strongest bonds set the cubic forces' share, which says little of a loosely held atom.", "The carriers' medians are weighted by the heat that each mode carries, and that of the free path needn't be the product of the other two. These medians follow whichever modes still carry the heat, so more scattering can raise them.", "Branches are counted from the lowest at each wavevector.", "The phonons' mesh has 810 wavevectors, and a listed mode's share of the heat is that of all its equivalent wavevectors together. The modes nearest Γ also stand for the longer waves that the mesh misses, so their shares, and those of the lowest frequencies, depend on the mesh.", "Tunnelling between branches is in the conductivity, and is left out of the shares of the heat and of the medians.", "Wavevectors q are in the reciprocal axes of the conventional cell.", "The values leave out spin–orbit coupling.", "The remaining notes are on the crystal's structure and ground state.", "In an intermetallic compound, boride, carbide or silicide of a transition metal, the gap in r²SCAN can be too wide as well as too narrow."], "values": {"conductivity_W_per_m_K": 6.8, "conductivity_by_axis_W_per_m_K": {"a": 7.0, "b": 7.0, "c": 6.4}, "isotopically_pure_conductivity_W_per_m_K": 6.9, "conductivity_in_100_nm_grains_W_per_m_K": 4.5, "conductivity_by_axis_within_one_100_nm_grain_W_per_m_K": {"a": 4.6, "b": 4.6, "c": 4.2}, "frequency_below_which_heat_is_carried_in_100_nm_grains_cm-1": {"50%": 77, "90%": 129}, "percent_of_heat_by_the_lowest_three_branches_in_100_nm_grains": 78, "lattice_thermal_diffusivity_mm2_per_s": 2.9, "isochoric_heat_capacity_MJ_per_m3_K": 2.37, "heat_carriers": {"median_free_path_nm": 46, "median_speed_km_per_s": 2.9, "median_lifetime_ps": 14, "percent_of_heat_capacity_that_carries_half_the_heat": 1.1}, "frequency_below_which_heat_is_carried_cm-1": {"50%": 69, "90%": 112}, "percent_of_heat_by_frequency_cm-1": {"0 to 20": 6, "20 to 40": 11, "40 to 60": 27, "60 to 80": 22, "80 to 100": 19, "100 to 120": 7, "120 to 140": 4, "over 140": 5}, "percent_of_heat_by_branch": {"1": 27, "2": 27, "3": 31, "4": 3, "5": 2, "6": 1, "7 to 36": 10}, "modes_that_carry_the_most_heat": [{"branch": 3, "at": "q = (1/9, 1/9, 1/5)", "equivalent_wavevectors": 8, "frequency_cm-1": 58, "speed_km_per_s": 5.2, "lifetime_ps": 39, "percent_of_heat": 4.7}, {"branch": 3, "at": "q = (1/9, 0, 1/5)", "equivalent_wavevectors": 8, "frequency_cm-1": 47, "speed_km_per_s": 5.4, "lifetime_ps": 32, "percent_of_heat": 4.5}, {"branch": 3, "at": "q = (1/9, 1/9, 0)", "equivalent_wavevectors": 4, "frequency_cm-1": 49, "speed_km_per_s": 5.4, "lifetime_ps": 36, "percent_of_heat": 2.6}, {"branch": 3, "at": "q = (2/9, 1/9, 1/5)", "equivalent_wavevectors": 16, "frequency_cm-1": 82, "speed_km_per_s": 4.9, "lifetime_ps": 14, "percent_of_heat": 2.5}, {"branch": 3, "at": "q = (1/9, 0, 0)", "equivalent_wavevectors": 4, "frequency_cm-1": 36, "speed_km_per_s": 5.7, "lifetime_ps": 24, "percent_of_heat": 2.3}, {"branch": 2, "at": "q = (1/9, 0, 0)", "equivalent_wavevectors": 4, "frequency_cm-1": 19, "speed_km_per_s": 3.0, "lifetime_ps": 68, "percent_of_heat": 1.8}, {"branch": 1, "at": "q = (1/9, 0, 0)", "equivalent_wavevectors": 4, "frequency_cm-1": 19, "speed_km_per_s": 3.0, "lifetime_ps": 66, "percent_of_heat": 1.8}, {"branch": 1, "at": "q = (1/9, 0, 1/5)", "equivalent_wavevectors": 8, "frequency_cm-1": 26, "speed_km_per_s": 3.0, "lifetime_ps": 39, "percent_of_heat": 1.7}], "heat_capacity_weighted_anharmonic_linewidth_percent_of_frequency": 1.4, "cubic_forces_at_classical_thermal_displacements_percent_of_harmonic": 20, "four_phonon_percent_of_heat_carrying_phonons_scattering": 7, "tunnelling_percent_of_conductivity": 5}, "structure": {"cell": {"a": 5.901, "c": 11.818}, "sites": [["Ti", "8c", 0, 0, 0.2461], ["Ni", "8d", 0.2599, 0.25, 0.125], ["In", "4a", 0, 0, 0], ["Sb", "4b", 0, 0, 0.5]], "relaxed_in": "r²SCAN", "starting_structure": "a calculated one from the Open Quantum Materials Database"}, "ground_state": {"method": "r²SCAN", "program": "dft", "energy_above_hull_meV_per_atom": 0, "magnetic_order": "none"}, "notes_on_the_results": {"notes": ["The conductivity would be 7% higher without four-phonon scattering, and 1% lower in the relaxation-time approximation.", "Our own correction for the longest sound waves, which phono3py's mesh samples poorly, gives 10% of the conductivity.", "The grains' walls are taken to scatter every phonon. The conductivity in grains includes 0.35 W/(m K) of tunnelling, which was calculated again with the walls' scattering added to the modes' widths. The values by axis within one grain include tunnelling.", "Tunnelling isn't calculated again for the mean values without four-phonon scattering and with one isotope of each element, but is held at 0.35 W/(m K).", "By the fitted force constants, the lowest optical mode at Γ is 104 cm⁻¹, moving the atoms mostly perpendicular to c, with 70% of its kinetic energy on In, 14% on Ti and 12% on Ni; and the lowest mode of the waves that double the cell, at the zone-boundary point q = (0, 0, 1), is 75 cm⁻¹, moving the atoms mostly perpendicular to c, with 40% of its kinetic energy on In, 22% on Ni, 21% on Sb and 17% on Ti. A mode can be low because its atoms are heavy, so these shares needn't show which atom is held most loosely.", "A separate calculation of its harmonic spectrum, by frozen waves, found no imaginary mode at its own wavevectors.", "The remaining notes are on the crystal's structure and ground state.", "An estimate puts this formula's other structure higher. It rests on a stored DFT result in the DFT code's r²SCAN."]}, "run_times": {"this_property": ["Drawing of randomly displaced supercells: 1 s on 4 vCPUs (AMD EPYC).", "r²SCAN single point, 98 runs: from 12 s (48 atoms, 2×2×2 k-mesh) to 72 s (60 atoms, 12 k-points) on 16 vCPUs, summing to 45 min.", "r²SCAN single point, 24 runs (36 atoms): from 34 s (9 k-points) to 84 s (12 k-points) on 4 vCPUs (Intel Xeon), summing to 23 min.", "r²SCAN DFPT permittivity and Born charges with their ground state (12 atoms, 200 k-points, further k-points of its own for the field's response): 86 s on 16 vCPUs (Intel Xeon).", "phono3py and FourPhonon, phonon Boltzmann transport with three-phonon scattering and randomly sampled four-phonon processes, after a fit of force constants to given forces (12 atoms, 810 three-phonon q-points): 3.7 min on 16 vCPUs (AMD EPYC).", "Together these used 15 vCPU-hours."]}}